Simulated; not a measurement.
{"formula": "InSn", "space_group": "P2_1/m", "property": "electric field gradients and quadrupole couplings", "method": {"name": "r²SCAN", "program": "dft", "known_error": "In our tests on 74 crystals, 83 quadrupole couplings of various elements lay typically 10% from the measured ones, and within 25% four times in five, though small ones can be far off."}, "notes": ["The gradients are for atoms at rest. Vzz is the tensor's principal value of largest size. A coupling is the size of eQVzz/h, for the isotope's tabulated quadrupole moment Q (Stone, IAEA, INDC(NDS)-0833, 2021).", "Spin–orbit coupling is left out, which can move the gradients at and beside In and Sn. In our tests it moved some heavy elements' by next to nothing, and Bi's in Bi₂Se₃ by over half.", "The remaining notes are on the crystal's structure and ground state.", "r²SCAN puts grey tin, the reference for Sn, about 0.1 eV per atom too far below white tin, the metal (against the real difference in Mehl et al., arXiv:2010.07168). So a metal's formation energy can be about 0.1 eV too high for each Sn atom, as our fit to measured intermetallics also finds, with a wide scatter. That changes its energy above the hull only where elemental Sn is a competing phase."], "caution": "Some of these results are doubtful; see the notes after them.", "values": {"sites": {"In": {"Vzz_1e21_V_per_m2": -5.71, "asymmetry": 0.02, "Vzz_axis": "along a (towards a neighbouring In)", "isotope": "115In", "quadrupole_coupling_size_MHz": 107, "highest_NQR_line_MHz": 17.8}, "Sn": {"Vzz_1e21_V_per_m2": -5.84, "asymmetry": 0.07}}}, "structure": {"cell": {"a": 3.031, "b": 5.525, "c": 6.491, "beta": 90.29}, "sites": [["In", "2e", 0.5013, 0.25, 0.3787], ["Sn", "2e", 0.4991, 0.25, 0.8778]], "relaxed_in": "r²SCAN", "starting_structure": "a calculated one from the Alexandria database"}, "ground_state": {"method": "r²SCAN", "program": "dft", "energy_above_hull_meV_per_atom": 67, "magnetic_order": "none"}, "notes_on_the_results": {"notes": ["By Löwdin's projections, In's p orbital along the axis of Vzz holds 0.65 electrons, and the two across it 0.57 each on average. These counts move charge from anions to cations, so they compare only between sites with like neighbours, and to about 0.03 electron. In our tests an imbalance of under 0.2 electron followed the gradient poorly.", "At Sn, a coarser mesh of k-points may change the gradient by up to a quarter, or by 0.04 × 10²¹ V/m² where it is small.", "The remaining notes are on the crystal's structure and ground state.", "The crystal's relaxation moved far from the starting structure.", "The crystal's structure is within 0.1 Å of space group Pmma."]}, "run_times": {"this_property": ["r²SCAN single point with electric field gradients, 2 runs (4 atoms): 9 s (3,600 k-points) and 33 s (9,000 k-points) on 16 vCPUs (AMD EPYC).", "r²SCAN single point (4 atoms, 2,040 k-points): 16 s on 16 vCPUs (AMD EPYC).", "Together these used 15 vCPU-minutes."]}}